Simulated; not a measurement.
{"formula": "Sn3N4", "space_group": "Fd-3m", "property": "point defect", "of": {"defect": "Fe on Sn's site", "site": ["Sn", "16d", 0.5, 0.5, 0.5]}, "method": {"name": "HSE06 supercell at one k-point, with the atoms held where r²SCAN left them after a search in PBEsol, and corrected for its size", "program": "VASP 6.6.1, with our DFT code for the band gap and the permittivities, and pydefect 0.10.1 for the correction", "known_error": "Twelve levels of V to Ni in five semiconductors, none an oxide or halide, lay 0.2 eV too near the valence band on average and up to 0.75."}, "notes": ["VASP then ran HSE06 on seven of the defect's structures and on the perfect cell, with the atoms held. Those are the states that were stable in r²SCAN or might become so, with any other spin that lay lowest in PBEsol but that neither of the two could hold, and the hybrid hasn't tested any other charge. The valence-band top is the perfect cell's highest level, moved by r²SCAN's step from its k-point to the true top, and the gap of 1.6 eV is HSE06's by our DFT code. These values leave out spin–orbit coupling, which hardly changes the ground state's gap.", "Only the nearest neighbours are listed, so longer bonds may be left out."], "caution": "Some of these results are doubtful; see the notes after them.", "structure": {"origin_choice": 2, "cell": {"a": 9.037}, "sites": [["Sn", "8a", 0.125, 0.125, 0.125], ["Sn", "16d", 0.5, 0.5, 0.5], ["N", "32e", 0.259, 0.259, 0.259]], "relaxed_in": "r²SCAN", "starting_structure": "a calculated one from the Materials Project"}, "values": {"host_band_gap_eV": 1.64, "stable_charges": [1, 0, -1], "further_charges_may_be_stable": true, "transition_levels": [{"charges": "+1/0", "above_valence_band_eV": 0.47, "below_conduction_band_eV": 1.17}, {"charges": "0/-1", "above_valence_band_eV": 1.01, "below_conduction_band_eV": 0.62}]}, "ground_state": {"method": "r²SCAN", "program": "our DFT code", "energy_above_hull_meV_per_atom": 89, "magnetic_order": "none"}, "notes_on_the_results": {"notes": ["Charges from +4 to −4 were calculated, in a supercell of 84 atoms whose images lie 11.1 Å apart. There, at one mean-value k-point, away from Γ, VASP relaxed 45 defect structures with PBEsol, and then, with r²SCAN, the best at each charge that the defect held. A relaxation stops, often at its first step in the second functional, once it is predicted to gain under 4 meV more in the first or 8 meV in the second, and that gain is counted. One that runs out of steps may have up to 50 meV left. The size correction (after Kumagai and Oba) uses a static permittivity of 15.4. Of two sites it is on the one that is lowest at a charge of −2, by 1.68 eV in PBEsol. Its other charges were started only there, and on another site its levels may differ.", "As the Fermi level rises through the gap, the defect's charge goes from +1 to 0, then −1. (+1/0) lies 0.47 eV above the valence-band top and 1.17 eV below the conduction-band bottom. (0/−1) lies 1.01 eV above the valence-band top and 0.62 eV below the conduction-band bottom.", "Counting from the valence-band top, the study from r²SCAN's energies, in the same gap, has (+1/0) at 0.86 eV.", "At a charge of −1, with five unpaired electrons and 87% of the atoms' spin on one Fe, it has 6 N at 2.14 Å, where Sn had 6 N at 2.18 Å. At a charge of 0, with two unpaired electrons and 83% of the atoms' spin on one Fe, it has 6 N at 2.04 Å, where Sn had 6 N at 2.18 Å. At a charge of +1, with three unpaired electrons and 82% of the atoms' spin on one Fe, it has 6 N at 2.03 Å, where Sn had 6 N at 2.18 Å.", "In HSE06 some of the charge is in a band at a charge of +4, +3 and −2, so those are left out.", "At a charge of +2 the run of a structure that isn't among the stable ones in r²SCAN didn't finish soundly, and is left out.", "Where Fe has a partly filled d or f shell, its levels are less sure, since its structures and spins come from semilocal functionals, and a hybrid too can misplace such a shell. At a charge of +2 a state with four unpaired electrons lay lowest in PBEsol, but had some of its charge in a band. So the one that was kept, with no unpaired electrons, may be an excited state, and that charge more stable than it seems.", "The remaining notes are on the crystal's structure and ground state.", "At its size, the gap in r²SCAN is typically 20 to 40% too narrow, by our tests, and can be under half the real one."]}, "run_times": {"this_property": ["Our DFT code, HSE06 single point with band energies (14 atoms, 5×5×5 k-mesh, bands at 1 k-point): 50 s on 16 vCPUs (AMD EPYC).", "Our DFT code, r²SCAN single point with band energies (14 atoms, 5×5×5 k-mesh, bands at 4 k-points): 6 s on 4 vCPUs (AMD EPYC).", "Our DFT code, r²SCAN DFPT Γ-point phonons, permittivity and Born charges with their ground state (14 atoms, 5×5×5 k-mesh, 7×7×7 k-mesh for the density and further k-points of its own for the field's response): 85 s on 4 vCPUs (AMD EPYC 9R45).", "pydefect, finite-size charge corrections, 59 runs: 2 to 3 s each on 4 vCPUs, summing to 2.2 min.", "Its runs, timed or not, include those on the perfect crystal, and the semilocal search for the defect's structures."]}}